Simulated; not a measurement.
{"material": "amorphous La₅₆Ba₄₄ oxide", "family": "optical oxide films and glasses", "design": {"base": "La", "second": "Ba", "second_percent": 44, "third": null, "third_percent": 0, "fourth": null, "fourth_percent": 0}, "nominal_atomic_percent": {"Ba": 19.3, "La": 24.56, "O": 56.14}, "method": "One cell of this glass, which learned potentials quenched from the melt and DFT then relaxed. One cell's values scatter about the glass's. Springs kept the hot anions from pairing. So fast a quench leaves more disorder than a real glass has, and the composition may really crystallise or unmix. VASP then calculated the cells in r²SCAN+rVV10 at one k-point, without spin. A cell counts as relaxed if no force is over 0.15 eV/Å. A learned potential proposes how the ions follow a strain or a field, and directions in which it slides are pinned. That can leave one cell's modulus a fifth too high. The moduli are Voigt's averages, an upper bound. Neighbours are counted within 1.32 times the cation's usual distance to its three nearest anions, and their means are over the cations. The mean bond length averages each kind of bond's median. The formation energy is from the elements' crystals and molecules, whose runs had their own cutoff and k-meshes, with no correction. The electrons' responses are plain r²SCAN's. The spectrum is of independent electrons on a finer mesh, with the empty bands raised by HSE06's shift. Tauc's line is fitted where α is 30,000 to 200,000 per cm, and no gap is given where it ends well below the cells' lowest transitions. The index is at 633 nm, from ε∞ in a finite field, with that spectrum's dispersion.", "check_against_measurements": {"summary": "Against measurements on dense films and bulk glasses of oxides and oxynitrides, this method's mean error, and its root-mean-square error in a change, were: density 1% low and 5% (45 cases); Young's modulus 18% low and 21% (29 cases); index 1% high and 3% (34 cases); dielectric constant κ 3% low and 37% (76 cases); Tauc gap 13% low and 23% (31 cases, and 1 with no value). Over amorphous materials of all sorts, they were 1% high and 2% for 50 bond lengths, and 1% high and 13% for 53 coordination numbers. No formation energy or thermal conductivity was compared.", "properties": {"density": {"bar": "met", "least_change_taken_as_resolved": "12%"}, "Young's modulus": {"bar": "missed, with an error in a change of 21% (23% among films), against a bar of 11% and 64% for predicting no change", "least_change_taken_as_resolved": "26%"}, "refractive index": {"bar": "missed, with an error in a change of 4.1% among films, against a bar of 3.5% and 19% for predicting no change", "least_change_taken_as_resolved": "7%"}, "dielectric constant κ": {"bar": "missed, with an error in a change of 37% (45% among films), against a bar of 15% and 90% for predicting no change", "least_change_taken_as_resolved": "57%"}, "Tauc gap": {"bar": "missed, with an error in a change of 23%, against a bar of 9% and 39% for predicting no change", "least_change_taken_as_resolved": "26%"}, "mean bond length": {"bar": "missed, with an error in a change of 2.7% among films, against a bar of 2% and 22% for predicting no change", "least_change_taken_as_resolved": "4%"}, "mean coordination number": {"bar": "missed, with an error in a change of 13% (15% among films), against a bar of 10% and 69% for predicting no change", "least_change_taken_as_resolved": "17%"}}}, "known_limit": "In the comparison with measurements, five of nine films with much La or Zr had a calculated κ of 1.6 to 1.8 times the measured one, though two of LaLuO₃ had a third too little. So a rise in κ that comes from adding either may not be real.", "atoms_in_the_cell": {"Ba": 19, "La": 24, "O": 55}, "density_g_per_cm3": 5.771, "youngs_modulus_gpa": 50.506, "mean_coordination": 5.721, "mean_bond_length_angstrom": 2.551, "formation_energy_ev_per_atom": -3.29, "static_dielectric_constant": 21.263, "refractive_index": 2.009, "tauc_gap_ev": 4.24, "bulk_modulus_gpa": 52.627, "shear_modulus_gpa": 18.845, "electronic_dielectric_constant": 3.898, "hse06_gap_between_levels_at_gamma_ev": 3.863, "failures": [], "structure_from_the_learned_potential": {"cubic_cell_side_angstrom": 12.583, "positions_angstrom": {"Ba": [[2.651, 5.409, 6.977], [1.34, 6.215, 0.308], [2.95, 12.155, 7.887], [11.394, 8.229, 2.636], [11.537, 6.563, 7.403], [7.224, 11.852, 10.329], [9.777, 6.039, 4.642], [8.435, 6.79, 10.329], [10.389, 4.046, 1.383], [7.402, 3.468, 11.538], [10.132, 1.018, 10.267], [4.141, 10.791, 3.498], [4.327, 4.178, 0.722], [10.606, 0.194, 1.334], [8.517, 9.339, 7.94], [7.863, 10.229, 0.927], [1.192, 0.137, 4.367], [4.63, 9.466, 11.092], [6.907, 0.776, 1.838]], "La": [[11.392, 4.707, 10.238], [1.331, 8.758, 5.376], [10.272, 2.109, 4.557], [7.314, 9.23, 4.323], [6.941, 3.834, 3.755], [6.796, 5.722, 6.974], [11.149, 9.166, 11.259], [1.644, 8.605, 9.459], [4.076, 2.437, 5.602], [6.605, 0.107, 5.597], [11.753, 11.558, 7.57], [1.025, 2.156, 0.947], [4.518, 6.783, 4.116], [7.247, 6.83, 1.516], [5.002, 8.878, 7.256], [1.317, 10.365, 1.024], [8.391, 2.739, 7.596], [0.009, 2.655, 7.112], [4.927, 6.136, 10.132], [0.808, 4.54, 3.828], [2.003, 3.208, 10.005], [0.638, 12.276, 10.904], [5.27, 2.332, 9.168], [4.035, 0.23, 12.242]], "O": [[2.147, 0.047, 1.598], [0.11, 8.4, 0.28], [11.337, 7.115, 10.003], [0.536, 4.165, 11.671], [1.211, 10.011, 3.274], [4.837, 0.193, 9.966], [0.621, 4.481, 8.515], [8.5, 5.285, 2.551], [5.794, 1.859, 3.977], [6.725, 4.529, 9.098], [1.348, 7.593, 7.496], [5.7, 11.198, 0.048], [6.394, 6.015, 12.001], [11.655, 7.954, 5.253], [5.118, 4.708, 5.333], [9.586, 4.627, 11.601], [3.927, 0.03, 5.489], [6.374, 7.497, 5.541], [6.78, 10.426, 6.479], [9.03, 8.664, 11.975], [1.74, 2.878, 5.362], [11.867, 5.766, 2.541], [6.028, 1.967, 7.046], [3.797, 8.93, 5.166], [11.831, 1.377, 12.167], [6.461, 8.598, 9.308], [3.02, 7.293, 10.972], [8.65, 12.522, 12.418], [2.036, 4.065, 1.86], [11.948, 11.075, 12.577], [5.638, 5.428, 2.481], [2.484, 10.904, 11.623], [0.074, 10.338, 9.581], [2.188, 6.334, 4.575], [0.249, 0.712, 8.767], [11.774, 0.775, 5.875], [4.674, 6.607, 7.873], [12.048, 2.06, 2.768], [6.752, 11.357, 3.538], [5.439, 2.052, 0.238], [8.223, 4.196, 5.663], [1.012, 10.901, 6.43], [8.829, 8.395, 2.826], [8.844, 2.246, 2.736], [7.668, 1.695, 9.631], [8.682, 1.105, 6.002], [3.183, 2.462, 8.023], [4.029, 4.07, 10.592], [8.869, 6.802, 7.513], [3.466, 9.757, 8.748], [2.155, 1.455, 11.46], [11.464, 4.028, 5.423], [10.531, 3.09, 8.606], [9.843, 11.297, 9.016], [5.827, 8.404, 2.703]]}}, "structure_relaxed_by_dft": {"cubic_cell_side_angstrom": 12.522, "positions_angstrom": {"Ba": [[2.639, 5.39, 6.954], [1.284, 6.197, 0.336], [2.923, 12.065, 7.904], [11.336, 8.234, 2.547], [11.478, 6.486, 7.3], [7.193, 11.741, 10.301], [9.677, 6.09, 4.58], [8.409, 6.751, 10.249], [10.359, 3.995, 1.337], [7.363, 3.452, 11.489], [10.084, 0.991, 10.287], [4.11, 10.754, 3.48], [4.263, 4.206, 0.676], [10.542, 0.179, 1.441], [8.517, 9.258, 7.867], [7.826, 10.173, 0.959], [1.172, 0.141, 4.334], [4.63, 9.402, 11.05], [6.856, 0.77, 1.798]], "La": [[11.339, 4.725, 10.161], [1.318, 8.708, 5.348], [10.202, 2.185, 4.576], [7.253, 9.184, 4.291], [6.891, 3.792, 3.7], [6.758, 5.623, 6.908], [11.01, 9.22, 11.125], [1.607, 8.514, 9.47], [4.041, 2.418, 5.585], [6.598, 0.116, 5.56], [11.702, 11.538, 7.555], [1.011, 2.162, 0.967], [4.494, 6.741, 4.089], [7.222, 6.797, 1.477], [4.988, 8.838, 7.228], [1.312, 10.269, 0.993], [8.381, 2.706, 7.597], [0.054, 2.635, 7.096], [4.934, 6.12, 10.072], [0.781, 4.55, 3.826], [1.99, 3.213, 9.955], [0.621, 12.242, 10.884], [5.249, 2.306, 9.139], [4.003, 0.228, 12.2]], "O": [[2.119, 0.049, 1.567], [0.122, 8.381, 0.143], [11.228, 7.143, 9.892], [0.507, 4.157, 11.619], [1.256, 9.952, 3.249], [4.793, 0.158, 9.936], [0.626, 4.502, 8.49], [8.454, 5.22, 2.496], [5.749, 1.809, 3.949], [6.71, 4.498, 9.053], [1.321, 7.547, 7.471], [5.663, 11.145, 0.101], [6.394, 5.979, 11.916], [11.59, 7.938, 5.163], [5.089, 4.665, 5.287], [9.539, 4.606, 11.526], [3.898, 0.025, 5.499], [6.362, 7.417, 5.481], [6.739, 10.379, 6.436], [8.939, 8.599, 11.947], [1.724, 2.869, 5.318], [11.818, 5.776, 2.443], [6.015, 1.982, 7.017], [3.792, 8.884, 5.145], [11.715, 1.403, 12.192], [6.463, 8.566, 9.256], [3.032, 7.233, 10.973], [8.63, 12.472, 12.389], [2.013, 4.064, 1.869], [11.864, 11.027, 0.036], [5.602, 5.411, 2.428], [2.48, 10.862, 11.56], [0.127, 10.334, 9.524], [2.165, 6.331, 4.564], [0.28, 0.732, 8.744], [11.712, 0.803, 5.867], [4.679, 6.556, 7.808], [11.995, 2.09, 2.804], [6.766, 11.316, 3.522], [5.4, 2.087, 0.207], [8.232, 4.116, 5.574], [0.975, 10.865, 6.387], [8.797, 8.321, 2.837], [8.804, 2.192, 2.72], [7.641, 1.651, 9.597], [8.681, 1.05, 6.033], [3.15, 2.454, 7.97], [4.035, 4.055, 10.486], [8.822, 6.738, 7.434], [3.45, 9.653, 8.741], [2.148, 1.463, 11.413], [11.438, 4.076, 5.424], [10.521, 3.059, 8.578], [9.824, 11.075, 9.159], [5.779, 8.396, 2.665]]}}, "run_times": ["melt and quench on the learned potential PET-MAD-S 1.6 (with VASP's single points, to correct its pressure), 6 runs (98 atoms): 7,060 to 11,208 s each on 4 vCPUs (AMD EPYC).", "r²SCAN+rVV10 relaxation in VASP, 6 runs (98 atoms): 1,136 to 4,558 s each on 16 vCPUs (AMD EPYC, Intel Xeon).", "r²SCAN response to a field in VASP, 4 runs (98 atoms): 3,300 to 4,787 s each on 16 vCPUs (AMD EPYC, Intel Xeon).", "r²SCAN+rVV10 force constants in VASP, 4 runs (98 atoms): 1,005 to 2,918 s each on 16 vCPUs (AMD EPYC).", "r²SCAN+rVV10 elastic constants in VASP, 6 runs (98 atoms): 2,425 to 3,874 s each on 16 vCPUs (AMD EPYC, Intel Xeon).", "HSE06 levels in VASP, 4 runs (98 atoms): 441 to 757 s each on 16 vCPUs (AMD EPYC, Intel Xeon).", "r²SCAN optical spectrum in VASP, 4 runs (98 atoms): 2,216 to 3,694 s each on 16 vCPUs (AMD EPYC)."]}